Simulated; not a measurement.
{"formula": "RbSH", "space_group": "P2_1/m", "property": "quasiparticle band gap", "method": {"name": "G₀W₀ from r²SCAN, without phonons or spin–orbit coupling, but for the values that name the coupling", "program": "dft", "known_error": "In our tests on 44 semiconductors without heavy atoms, none an oxide, G₀W₀ from r²SCAN missed the measured band gap by 0.15 eV on average, and was more often too wide."}, "notes": ["For the gap with spin–orbit coupling, each band edge is moved as the coupling moves it in r²SCAN.", "Excitons absorb light below this gap: by some tens of meV in a covalent semiconductor, by up to several tenths of an eV in an oxide, and by 1 to 4 eV where molecular ions or separate groups, such as NO₂⁻ or VO₄³⁻, hold them.", "The DFT code gives the quasiparticle levels, and our own scripts extrapolate them in plane waves and k-points and interpolate them onto a denser mesh of k-points.", "The remaining notes are on the crystal's structure and ground state.", "A real form can lie above another if it is made at high pressure or temperature. DFT can also misrank two forms, as r²SCAN puts rutile above anatase, and hcp Co above bcc."], "structure": {"cell": {"a": 4.498, "b": 5.12, "c": 6.825, "beta": 102.24}, "sites": [["Rb", "2e", 0.2329, 0.25, 0.2619], ["H", "2e", 0.5278, 0.25, 0.8985], ["S", "2e", 0.2644, 0.25, 0.761]], "relaxed_in": "r²SCAN+rVV10", "starting_structure": "a calculated one from the Materials Project"}, "values": {"band_gap_eV": 5.83, "gap_type": "direct", "valence_top_at": "Γ", "conduction_bottom_at": "Γ", "least_direct_gap_eV": 5.83, "numerical_error_eV": 0.06, "quasiparticle_weight_at_valence_top": 0.79, "quasiparticle_weight_at_conduction_bottom": 0.85, "gap_between_the_same_states_in_r²SCAN_eV": 3.75, "gap_between_the_same_states_with_bare_exchange_eV": 10.6, "band_gap_with_spin_orbit_eV": 5.81, "least_direct_gap_with_spin_orbit_eV": 5.81}, "ground_state": {"method": "r²SCAN+rVV10", "program": "dft", "energy_above_hull_meV_per_atom": 13, "band_gap_eV": 3.65, "magnetic_order": "none"}, "notes_on_the_results": {"notes": ["G₀W₀ starts from r²SCAN without rVV10, whose gap on this structure is 3.75 eV.", "On 32 k-points, with the screening and the empty bands cut off at 100 eV, G₀W₀'s gap is an unconverged 5.61 eV. Extrapolating the mesh, from 16 and 32 points, changes that by −0.01 eV. Extrapolating the basis, by runs with harder PAW files and cutoffs of up to 260 eV on a coarser mesh, and by a remainder that is fitted to higher cutoffs in small cells, changes it by +0.23 eV. The numerical error is about ±0.06 eV, mostly from the basis.", "Spin–orbit coupling changes r²SCAN's gap by under 0.02 eV.", "The remaining notes are on the crystal's structure and ground state.", "The crystal lies 13 meV per atom above another structure of this formula, one built by analogy with a form of CsHS, in space group I4/m."]}, "run_times": {"this_property": ["G₀W₀@r²SCAN quasiparticle energies with their ground state, 6 runs (6 atoms): from 16 s (4 k-points, 365 bands, 100 eV screening cutoff) to 89 s (4 k-points, 1,478 bands, 260 eV screening cutoff) on 4 vCPUs (Intel Xeon), summing to 4.3 min.", "r²SCAN+rVV10 single point with band energies (6 atoms, 60 k-points, bands at 8 k-points): 13 s on 4 vCPUs (Intel Xeon).", "r²SCAN single point, 2 runs (6 atoms): 7 s (60 k-points) and 8 s (270 k-points) on 4 vCPUs (AMD EPYC).", "r²SCAN single point with band energies, 2 runs (6 atoms, 60 k-points): 6 s (bands at 5 k-points) and 12 s (bands at 134 k-points) on 4 vCPUs (AMD EPYC).", "r²SCAN+SOC single point with band energies (6 atoms, 60 k-points, with a search for the band edges over many further k-points): 6 s on 16 vCPUs (Intel Xeon).", "Together these used 22 vCPU-minutes."]}}